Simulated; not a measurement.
{"formula": "HfCuGe", "space_group": "I4/mmm", "property": "phonon spectrum", "method": {"name": "harmonic phonons by finite displacements in r²SCAN", "program": "The DFT code for the forces and phonopy 4.13 for the interpolation, with our own scripts for the force constants and sums", "known_error": "In our tests on crystals that r²SCAN makes metals without moments, the entropy at 298 K was typically 2% from the measured one and at worst 13% too low (13 crystals), the highest optical frequency at Γ, without any longitudinal shift, typically 4% and at worst 14% (14), and the zone's boundary wasn't tested."}, "notes": ["The force constants are from frozen waves at 10 distinct wavevectors, on a superlattice that is at least 10 Å across.", "The electrons are smeared by 0.15 eV, which weakens any anomaly that comes from the Fermi surface.", "The sums over the modes are given whether or not the crystal survives to each temperature, and leave out anharmonicity, thermal expansion and the electrons' part.", "The k-points can move a metal's low modes far: in our tests a denser mesh raised one by half in one metal, and made a large imaginary one real in another.", "An instability that the Fermi surface causes between the calculated wavevectors could be missed, as could a weak one to a uniform strain.", "The Debye temperature is that of a Debye spectrum with the same mean frequency, and can lie far from the usual one, which rests on the sound waves.", "The dispersion's lines are in the reciprocal axes of the conventional cell, and run from Γ up to the wave that doubles the primitive cell. A point with * is interpolated, which is least sure for the lowest branches, and can make a real mode imaginary.", "Wavevectors q are in the reciprocal axes of the conventional cell.", "The values leave out spin–orbit coupling."], "values": {"has_imaginary_modes": false, "highest_frequency_cm-1": 252, "optical_frequencies_at_gamma_cm-1": [93, 93, 110, 115, 115, 155, 170, 170, 175, 208, 224, 229, 229, 239, 239], "frequencies_at_zone_boundary_cm-1": {"q = (0, 0, 1)": [59, 59, 65, 65, 102, 113, 116, 116, 137, 160, 175, 175, 213, 224, 230, 230, 241, 241], "q = (1/2, 0, 1/2)": [87, 103, 112, 117, 128, 131, 133, 134, 145, 153, 163, 166, 202, 207, 222, 223, 231, 240], "q = (1/2, 1/2, 0)": [94, 94, 96, 97, 97, 102, 116, 142, 149, 152, 154, 169, 196, 240, 243, 244, 248, 252]}, "dispersion_cm-1": {"(ζ, 0, 0)": {"ζ = 0": [0, 0, 0, 93, 93, 110, 115, 115, 155, 170, 170, 175, 208, 224, 229, 229, 239, 239], "ζ = 1/4*": [56, 72, 89, 112, 113, 113, 120, 121, 152, 160, 162, 174, 216, 217, 218, 232, 236, 236], "ζ = 1/2": [94, 96, 112, 124, 124, 131, 134, 134, 145, 153, 162, 166, 202, 208, 222, 223, 231, 240], "ζ = 3/4*": [76, 89, 92, 95, 114, 122, 124, 124, 148, 157, 164, 165, 213, 216, 218, 233, 235, 240], "ζ = 1": [59, 59, 65, 65, 102, 113, 116, 116, 137, 160, 175, 175, 213, 224, 230, 230, 241, 241]}, "(ζ, ζ, 0)": {"ζ = 0": [0, 0, 0, 93, 93, 110, 115, 115, 155, 170, 170, 175, 208, 224, 229, 229, 239, 239], "ζ = 1/8*": [35, 40, 78, 94, 111, 112, 113, 121, 154, 165, 165, 174, 214, 218, 226, 233, 235, 239], "ζ = 1/4": [65, 76, 95, 108, 109, 127, 129, 135, 153, 154, 164, 166, 207, 217, 227, 237, 241, 241], "ζ = 3/8*": [85, 94, 102, 103, 105, 110, 119, 145, 145, 152, 153, 171, 199, 230, 240, 240, 244, 249], "ζ = 1/2": [94, 94, 96, 97, 97, 102, 116, 142, 149, 152, 154, 169, 196, 240, 243, 244, 248, 252]}, "(0, 0, ζ)": {"ζ = 0": [0, 0, 0, 93, 93, 110, 115, 115, 155, 170, 170, 175, 208, 224, 229, 229, 239, 239], "ζ = 1/4*": [16, 16, 31, 91, 91, 111, 115, 115, 156, 171, 171, 171, 208, 224, 229, 229, 239, 239], "ζ = 1/2": [32, 32, 61, 85, 85, 112, 116, 116, 158, 160, 172, 172, 210, 224, 229, 229, 240, 240], "ζ = 3/4*": [47, 47, 75, 75, 87, 113, 116, 116, 146, 159, 174, 174, 212, 224, 230, 230, 240, 240], "ζ = 1": [59, 59, 65, 65, 102, 113, 116, 116, 137, 160, 175, 175, 213, 224, 230, 230, 241, 241]}}, "density_of_states": {"bin_width_cm-1": 20, "percent_of_modes": [0, 0, 1, 3, 10, 18, 10, 16, 8, 1, 10, 15, 7]}, "mean_frequency_cm-1": 158, "mean_frequency_by_element_cm-1": {"Hf": 125, "Cu": 149, "Ge": 200}, "debye_temperature_of_the_mean_frequency_K": 304, "widest_gap_cm-1": 20, "branch_groups": [{"branches": 12, "range_cm-1": [0, 175], "kinetic_energy_percent": {"Hf": 45, "Cu": 43, "Ge": 12}}, {"branches": 6, "range_cm-1": [195, 252], "kinetic_energy_percent": {"Ge": 75, "Cu": 14, "Hf": 11}}], "zero_point_energy_meV_per_atom": 29.4, "vibrational_free_energy_meV_per_atom": {"50 K": 29, "100 K": 25, "200 K": 6, "298 K": -24, "600 K": -160, "1000 K": -400}, "vibrational_entropy_J_per_K_mol_atoms": {"50 K": 3.0, "100 K": 11.2, "200 K": 24.9, "298 K": 34.0, "600 K": 51.0, "1000 K": 63.6}, "isochoric_heat_capacity_J_per_K_mol_atoms": {"50 K": 7.2, "100 K": 16.4, "200 K": 22.2, "298 K": 23.6, "600 K": 24.6, "1000 K": 24.8}, "isochoric_specific_heat_at_298_K_J_per_g_K": 0.225, "mean_on_site_force_constant_N_per_m": {"Hf": 185, "Cu": 90, "Ge": 183}, "rms_displacement_along_one_axis_at_298_K_Å": {"Hf": 0.062, "Cu": 0.084, "Ge": 0.065}, "rms_displacement_along_one_axis_at_0_K_Å": {"Hf": 0.029, "Cu": 0.044, "Ge": 0.036}, "rms_displacement_by_axis_at_298_K_Å": {"Hf": {"c": 0.064, "perpendicular to c": 0.062}, "Cu": {"c": 0.076, "perpendicular to c": 0.088}, "Ge": {"c": 0.069, "perpendicular to c": 0.063}}}, "structure": {"cell": {"a": 3.766, "c": 13.452}, "sites": [["Hf", "4e", 0, 0, 0.1692], ["Cu", "4c", 0, 0.5, 0], ["Ge", "4e", 0, 0, 0.3728]], "relaxed_in": "r²SCAN", "starting_structure": "a calculated one from the Materials Project"}, "ground_state": {"method": "r²SCAN", "program": "dft", "energy_above_hull_meV_per_atom": 0, "magnetic_order": "none"}, "notes_on_the_results": {"notes": ["The zone's boundary is listed only where a wave doubles the cell. The softest mode there has 44% of its kinetic energy on Hf, 33% on Cu and 23% on Ge, and moves the atoms mostly perpendicular to c. Cu moves furthest."]}, "run_times": {"this_property": ["r²SCAN single point (6 atoms, 1,024 k-points): 16 s on 4 vCPUs (AMD EPYC).", "r²SCAN single point, 39 runs: from 20 s (6 atoms, 1,024 k-points) to 2.5 min (24 atoms, 256 k-points) on 16 vCPUs, summing to 53 min.", "phonopy, phonon spectrum and thermal properties from given force constants (6 atoms): 2 s on 4 vCPUs (AMD EPYC).", "phonopy, phonon density of states from given force constants (6 atoms): 2 s on 4 vCPUs (AMD EPYC).", "phonopy, phonon dispersion from given force constants (6 atoms): 2 s on 4 vCPUs (AMD EPYC).", "Together these used 14 vCPU-hours."]}}